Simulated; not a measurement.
{"property": "capture of carriers at a defect's level", "host": "rhombohedral LaAlO₃", "formula": "LaAlO3", "space_group": "R-3c", "defect": "Cu on a site of Al", "symbol": "Cu_Al", "level": "(0/-1)", "series": ["Capture at the levels of Cu_Al in rhombohedral LaAlO₃", "Capture at the (0/-1) level of Cu_Al in rhombohedral LaAlO₃, alone and with a neighbouring defect", "Capture at the (0/-1) level of defects on a site of Al in rhombohedral LaAlO₃", "Capture at the (0/-1) level of Cu on a cation's site, in several hosts"], "method": "Every value is calculated by DFT, and not measured, in our plane-wave PAW DFT code. Each is under its method's name: the screened hybrid HSE06; DD-r²SCAN, which is r²SCAN with a share of 1/ε∞ = 0.226 of unscreened exact exchange; the middle-range hybrid HISS; or plain r²SCAN, whose gap is too narrow. The cell has 160 sites, on r²SCAN's lattice, with one mean-value k-point and smooth cutoffs centred on 510 eV (HSE06 and HISS) and 540 eV (DD-r²SCAN and r²SCAN). Each charge's start came from a search of many sites, shapes and spins in r²SCAN and HSE06. HSE06 relaxed those starts. To find two states that a downhill path joins, one charge's structure is then given the other charge and relaxed. Each method relaxed both states at those spins, and followed each along the line through the minima, with closed shells kept unpolarised. Lower electronic states were searched for at both minima's structures, and not at the other points. The points take a looser SCF tolerance than the default, which moved a test's energy by under 0.2 meV. Where the carrier leaves its orbital on the defect, the difference of the two curves is extended as a straight line. Levels have Kumagai and Oba's correction (Phys. Rev. B 89, 195205), and count from that method's own band edges. The ions beyond the cell are added, as a second vibration that a point charge displaces, to the relaxation energies, Huang–Rhys factors, light, barriers and cross-sections. Cross-sections follow Alkauskas, Yan and Van de Walle (Phys. Rev. B 90, 075202), on each method's anharmonic curves. All take HSE06's electron–phonon coupling with the bands within 26 meV of the edge, uncorrected for the cell's charge, and a point charge's Sommerfeld factor at HSE06's harmonic mean mass. That analysis is by our own code. There is no spin–orbit coupling, dispersion term, vibrational entropy or narrowing of the gap by vibrations.", "lab_check": {"result": "This kind missed most of the marks that were set before it was compared with measurements. Only its levels passed. The figures are HSE06's, mostly for Si, Ge and GaN, and no gate oxide or silicon nitride was checked.", "levels": "Passed in HSE06 and DD-r²SCAN, and missed in the other two. 55 of 57 were found, and missed by 0.13 eV on average (10% of the gap), and by up to 0.67. DD-r²SCAN's missed by 0.13, HISS's by 0.18 and r²SCAN's by 0.28. Differences within a host missed by 0.14 eV, which is 90% of their mean size, though those over 0.2 eV had the right sign in 93% of pairs. The only three in oxides (Ga₂O₃ and ZnO) were all about 0.4 eV too shallow (34 to 71% of their depth). HSE06's gaps of GaN and AlN are 8% too narrow, and the other hybrids' 5 to 16% too wide. Oxides' gaps may be further off.", "relaxation_energies": "Missed. 20 were too large by 0.17 eV on average (53% of the measured mean), as an offset and not a factor, and the other hybrids' were larger still. In GaN about 0.07 eV of that comes from how the measured ones are defined. Changes within a host were good to 28%, and those over 0.1 eV had the right sign in 96% of pairs. Ten phonon energies were 37% too low, largely as they leave out the ions beyond the cell.", "light": "Missed. All 16 energies were too low, by 0.45 eV on average (17%; DD-r²SCAN's missed by 12% and HISS's by 11%) and by up to 1.3 in ZnO, though changes over 0.2 eV within a host all had the right sign. Ten widths in GaN were within 11% on average, but their order was unreliable.", "cross_sections": "Missed badly. 30 of 44 got a value. The 16 that release under three times their relaxation energy were off by a median factor of 10, and by up to 10⁵. The other 14 were off by a median factor of about 6,000, and by up to 10¹⁰ or more, nearly all too low, as were all 7 at attractive centres.", "barriers": "Missed. The cross-sections' own had a value for only 11, which missed by 0.02 eV on average, or as much as their size. Of the 16 classical barriers on the curves, 8 were under 0.1 eV, and the rest were 0.12 to 2.3 eV. So a high barrier or a small cross-section here doesn't show that the real capture is slow."}, "known_error": "A random sample, of 69 levels of 25 defects, was repeated in HSE06 in a cell about twice as large, at one k-point. In gaps over 2 eV the levels moved by 0.3% of the gap on average, the relaxation energies by 1.5% of their mean and the barriers by 5% of theirs. In narrower gaps those were 1.3%, 7% and 27%, the last mostly in a few cases. Cross-sections typically moved under twofold, but at worst by over 10⁵ (in Ge). By the later, fuller set of those repeats, about one in nine distances between the minima, and one in seven Huang–Rhys factors, moved by 10% or more. Searching 26 crossings in all coordinates changed their barriers by about 20% of their mean, and lowered 5 by over 0.1 eV. In a small cell, VASP's HSE06 repeated 172 sums of the two relaxation energies to 0.3% of their mean in the wider gaps, and to 0.5% in the narrower. In one more it ended in another electronic state, and was 55% higher. A barrier that rests on an extended curve is rough. Searching 47 defects again, with three times the random moves, found a state that was over 0.1 eV lower at 5 of their 154 stable charges (3%), all in oxides.", "definitions": "Q is the mass-weighted distance along the straight line from the higher charge's minimum (x = 0) to the lower's (x = 1). A charge's relaxation energy is its energy at the other's structure above its own minimum. Its phonon energy is from the cell's curvature along Q about that minimum, and its Huang–Rhys factor counts the phonons in its relaxation. A barrier on the curves is the least classical energy at which the two states meet, with the carrier at its band's edge. Tunnelling or a crossing off the line can make a real activation energy far lower, and a repulsive centre's field adds to it. Marcus's is (released − λ)²/4λ, for the mean relaxation energy λ, where the two are within twofold. A capture is inverted if it releases more than the final charge's relaxation energy. Light's energies are vertical ones, between the level and that band's edge. They're given where they lie in the gap and both charges keep the carrier on the defect, and don't show that it glows. A width is at half height, for a Gaussian. It takes one vibration along the line for all those in the cell, and so is narrower than they would give wherever soft and stiff ones both take part. A cross-section is for direct capture by many phonons alone, into one final structure, and is the coefficient over √(3kT/m), with the density-of-states mass. It leaves out capture through excited or hydrogen-like states, other vibrations, Auger capture and light, so a real one can be far larger. The carrier is taken to be in its band, though many oxides trap holes by themselves. A host's atom between the sites, with an empty site beside it, has sometimes just swung aside by about 1 Å, with its bonds whole. A small v is a vacancy.", "band_gap_eV": {"HSE06": 5.47, "DD-r²SCAN": 6.24, "HISS": 6.16, "r²SCAN": 4.39}, "level_above_valence_band_eV": {"HSE06": 1.93, "DD-r²SCAN": 2.44, "HISS": 2.17, "r²SCAN": 1.75}, "distance_between_the_minima_u½Å": {"HSE06": 2.15, "DD-r²SCAN": 2.06, "HISS": 2.06, "r²SCAN": 2.1}, "longest_move_of_an_atom_Å": {"HSE06": 0.11, "DD-r²SCAN": 0.11, "HISS": 0.12, "r²SCAN": 0.11}, "part_of_each_relaxation_energy_from_ions_beyond_the_cell_eV": 0.33, "states": [{"charge": 0, "net_spin_μB": 2, "structure_in_HSE06": "One Cu lies on a 6-fold site of Al, with 6 O at 1.95 Å.", "relaxation_energy_eV": {"HSE06": 1.01, "DD-r²SCAN": 1.08, "HISS": 1.12, "r²SCAN": 0.9}, "phonon_energy_meV": {"HSE06": 36, "DD-r²SCAN": 40, "HISS": 40, "r²SCAN": 34}, "Huang_Rhys_factor": {"HSE06": 23.0, "DD-r²SCAN": 23.0, "HISS": 24.0, "r²SCAN": 21.0}}, {"charge": -1, "net_spin_μB": 1, "structure_in_HSE06": "One Cu lies on a 6-fold site of Al, with 6 O at 1.95 to 2.06 Å.", "relaxation_energy_eV": {"HSE06": 1.09, "DD-r²SCAN": 1.16, "HISS": 1.2, "r²SCAN": 0.98}, "phonon_energy_meV": {"HSE06": 37, "DD-r²SCAN": 40, "HISS": 41, "r²SCAN": 35}, "Huang_Rhys_factor": {"HSE06": 25.0, "DD-r²SCAN": 25.0, "HISS": 25.0, "r²SCAN": 23.0}}], "electron_capture": {"reaction": "Cu_Al(0) + e⁻ → Cu_Al(-1)", "centre": "neutral", "energy_released_eV": {"HSE06": 3.54, "DD-r²SCAN": 3.8, "HISS": 3.99, "r²SCAN": 2.64}, "barrier_rests_on_an_extended_curve_in": "HSE06, DD-r²SCAN, HISS and r²SCAN", "Marcus's_barrier_eV": {"HSE06": 1.47, "DD-r²SCAN": 1.6, "HISS": 1.73, "r²SCAN": 0.77}, "emitted_light_eV": {"HSE06": 2.45, "DD-r²SCAN": 2.64, "HISS": 2.79, "r²SCAN": 1.66}, "its_width_at_0_K_eV": {"HSE06": 0.55, "DD-r²SCAN": 0.58, "HISS": 0.59, "r²SCAN": 0.52}, "absorbed_light_that_frees_the_carrier_eV": {"HSE06": 4.55, "DD-r²SCAN": 4.89, "HISS": 5.1, "r²SCAN": 3.54}, "doubts_on_the_cross_section": "In HSE06 the capture releases over three times its relaxation energy, where one vibration gives far too little, and other routes usually take over. The coupling along the line is very weak, as it is where symmetry forbids it, so other vibrations, or a band just past the edge, may carry the capture.", "direct_multiphonon_cross_section_at_300_K_cm²": {"HSE06": "under 1e-24", "DD-r²SCAN": "under 1e-24", "HISS": "under 1e-24", "r²SCAN": 1.5e-24}, "in_HSE06": {"coupling_eV_per_u½Å": 0.0006, "coupling_taken_at": "Cu_Al(-1)", "Sommerfeld_factor_at_300_K": 1.0}}, "hole_capture": {"reaction": "Cu_Al(-1) + h⁺ → Cu_Al(0)", "centre": "attractive", "energy_released_eV": {"HSE06": 1.93, "DD-r²SCAN": 2.44, "HISS": 2.17, "r²SCAN": 1.75}, "Marcus's_barrier_eV": {"HSE06": 0.18, "DD-r²SCAN": 0.39, "HISS": 0.22, "r²SCAN": 0.17}, "emitted_light_eV": {"HSE06": 0.91, "DD-r²SCAN": 1.36, "HISS": 1.06, "r²SCAN": 0.85}, "its_width_at_0_K_eV": {"HSE06": 0.51, "DD-r²SCAN": 0.54, "HISS": 0.55, "r²SCAN": 0.48}, "absorbed_light_that_frees_the_carrier_eV": {"HSE06": 3.02, "DD-r²SCAN": 3.6, "HISS": 3.37, "r²SCAN": 2.73}, "doubts_on_the_cross_section": "The coupling is that of one of several orbitals of nearly the same energy, so the carrier's own may differ. An attractive centre often captures much faster through its hydrogen-like states.", "direct_multiphonon_cross_section_at_300_K_cm²": {"HSE06": 2.6e-17, "DD-r²SCAN": 1.5e-19, "HISS": 7.9e-18, "r²SCAN": 3.1e-17}, "its_range_among_the_hybrids_in_decades": 2.2, "in_HSE06": {"coupling_eV_per_u½Å": 0.0062, "coupling_taken_at": "Cu_Al(0)", "Sommerfeld_factor_at_300_K": 7.6, "coefficient_at_300_K_cm³_per_s": 1.9e-10, "cross_section_cm²": {"150 K": 2e-17, "450 K": 4.6e-17}, "its_activation_energy_near_300_K_eV": 0.03}}, "agreement_between_methods": {"the_level_lies": {"in the gap's lower half": "HSE06, DD-r²SCAN, HISS and r²SCAN"}, "the_lower_barrier_on_the_curves_is": {"the hole's": "HSE06, DD-r²SCAN, HISS and r²SCAN"}, "the_electron's_capture_is": {"inverted": "HSE06, DD-r²SCAN, HISS and r²SCAN"}, "the_hole's_capture_is": {"inverted": "HSE06, DD-r²SCAN, HISS and r²SCAN"}, "range_of_λ_among_the_hybrids_as_percent_of_its_mean": 9}, "atoms_in_HSE06": {"orbital_that_takes_the_carrier": "By Löwdin's projections at x = 0.5 and one k-point, which can make like atoms differ, it has 52% on Cu1 (mostly d), 10% on O5 (mostly p), 10% on O6 (mostly p), 9% on O1 (mostly p) and 9% on O2 (mostly p), and 1% on the half of the atoms that is furthest from the defect.", "bonds_and_near_distances_that_change_most_Å_from_0_to_-1": ["O6–Cu1 1.951 → 2.060", "O5–Cu1 1.951 → 2.059", "O2–Cu1 1.951 → 2.047", "O1–Cu1 1.951 → 2.047", "La3–O1 2.684 → 2.599", "La4–O2 2.684 → 2.599"], "columns": "atom | place at x = 0, in Å from the defect's middle | move to x = 1, in Å | moments at x = 0 and 1, in μB | Bader charges likewise", "nearest_atoms": ["Cu1 | 0.00 0.00 0.00 | 0.00 0.00 0.00 | 1.11 0.78 | 1.54 1.28", "O6 | 1.49 0.59 -1.11 | 0.08 0.01 -0.08 | 0.12 0.01 | -1.42 -1.50", "La1 | 0.00 0.00 3.26 | -0.02 0.00 -0.04 | 0.00 0.00 | 2.20 2.19", "La2 | 0.00 0.00 -3.26 | 0.02 0.00 0.04 | 0.00 0.00 | 2.20 2.19", "La3 | 0.01 3.10 -1.09 | 0.01 -0.03 0.02 | 0.00 0.00 | 2.19 2.19", "La4 | 0.00 -3.10 1.09 | -0.01 0.03 -0.02 | 0.00 0.00 | 2.19 2.19"]}, "curves_in_HSE06": {"columns": "x | Q in u½Å | the cell's energy in eV above its own minimum, of Cu_Al(0) | of Cu_Al(-1). Brackets mark a point that the curve leaves out, as one charge's electrons are changing their state there or before it, and a dash one that wasn't obtained.", "points": ["-1.81 | -3.89 | 2.616 | –", "-1.35 | -2.90 | 1.412 | –", "-0.90 | -1.93 | 0.610 | –", "-0.45 | -0.96 | 0.146 | (1.425)", "0.00 | 0.00 | 0.000 | 0.764", "0.25 | 0.54 | 0.044 | 0.428", "0.50 | 1.07 | 0.175 | 0.190", "1.00 | 2.15 | 0.685 | 0.000", "1.89 | 4.07 | (2.322) | 0.599", "2.37 | 5.08 | (3.192) | 1.401", "2.86 | 6.15 | – | 2.602"]}, "host_crystal": {"primitive_cell_Å": ["-2.6844 1.5498 4.3704", "-2.6844 -1.5498 -4.3704", "0.0000 -3.0997 4.3704"], "supercell_matrix": [[-1, 1, -1], [-1, 1, 3], [3, 1, -1]], "nearest_image_Å": 13.1, "means_over_directions_in_r²SCAN": {"optical_permittivity": 4.42, "static_permittivity": 27.1, "mean_longitudinal_optical_phonon_meV": 78}, "masses_of_one_band_and_valley_in_HSE06": {"electron": {"density_of_states": 0.57, "harmonic_mean": 0.56}, "hole": {"density_of_states": 2.6, "harmonic_mean": 1.6}}}, "run_times": ["HSE06 relaxation and search for lower electronic states in our DFT code, 3 runs (160 atoms): 32 to 36 s each on one H100.", "HSE06 in our DFT code: both charges' relaxations, the points of both curves, and the searches for lower electronic states (160 atoms): 246 s on one H100.", "HSE06 relaxation of the perfect supercell, and band edges in the primitive cell, in our DFT code (160 atoms): 13 s on one H100.", "HSE06 electron–phonon couplings with the band edges in our DFT code (160 atoms): 202 s on one H100.", "DD-r²SCAN in our DFT code: both charges' relaxations, the points of both curves, and the searches for lower electronic states (160 atoms): 348 s on one H100.", "DD-r²SCAN relaxation of the perfect supercell, and band edges in the primitive cell, in our DFT code (160 atoms): 14 s on one H100.", "HISS in our DFT code: both charges' relaxations, the points of both curves, and the searches for lower electronic states (160 atoms): 300 s on one H100.", "HISS relaxation of the perfect supercell, and band edges in the primitive cell, in our DFT code (160 atoms): 25 s on one H100.", "r²SCAN in our DFT code: both charges' relaxations, the points of both curves, and the searches for lower electronic states (160 atoms): 1,560 s on 32 vCPUs (AMD EPYC 9755).", "r²SCAN relaxation of the perfect supercell, and band edges in the primitive cell, in our DFT code (160 atoms): 40 s on 32 vCPUs (Intel Xeon)."]}